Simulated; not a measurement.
{"formula": "YScO2Te", "space_group": "P2_1/m", "property": "lattice thermal conductivity", "of": {"temperature_K": 300}, "method": {"name": "the phonons' Boltzmann equation with three-phonon, four-phonon and isotope scattering, and wave-like tunnelling between branches, on forces from r²SCAN", "program": "The DFT code, phono3py 4.13 and FourPhonon 1.3, with our own scripts for the force constants", "known_error": "In our test of r²SCAN near 300 K on 44 crystals that are bonded in three dimensions, it lay typically 13% above single crystals' measured values and 50% above polycrystals', and one in ten was off by a factor of 2."}, "notes": ["Y and Sc are ordered here on sites with like surroundings, over which a real sample may mix them at random. The conductivity is the ordered model's. Scattering by disorder is left out, so the disordered alloy's may be several times lower, above all where it mixes unlike masses.", "The conductivity is a mean over directions, for the perfect lattice as it is at 0 K, whether or not that survives to this temperature.", "The force constants were fitted to the forces in 142 randomly displaced supercells, with Born charges found by perturbation theory with r²SCAN.", "The strongest bonds set the cubic forces' share, which says little of a loosely held atom.", "The carriers' medians are weighted by the heat that each mode carries, and that of the free path needn't be the product of the other two. These medians follow whichever modes still carry the heat, so more scattering can raise them.", "Branches are counted from the lowest at each wavevector.", "The phonons' mesh has 945 wavevectors, and a listed mode's share of the heat is that of all its equivalent wavevectors together. The modes nearest Γ also stand for the longer waves that the mesh misses, so their shares, and those of the lowest frequencies, depend on the mesh.", "Tunnelling between branches is in the conductivity, and is left out of the shares of the heat and of the medians.", "Wavevectors q are in the reciprocal axes of the conventional cell.", "The values leave out spin–orbit coupling.", "The remaining notes are on the crystal's structure and ground state.", "The gap in r²SCAN is typically 20 to 30% too narrow, by our tests."], "values": {"conductivity_W_per_m_K": 6.4, "conductivity_by_axis_W_per_m_K": {"a": 4.4, "b": 8.7, "c": 6.2}, "isotopically_pure_conductivity_W_per_m_K": 6.5, "conductivity_in_100_nm_grains_W_per_m_K": 4.4, "conductivity_by_axis_within_one_100_nm_grain_W_per_m_K": {"a": 2.7, "b": 6.4, "c": 4.0}, "frequency_below_which_heat_is_carried_in_100_nm_grains_cm-1": {"50%": 84, "90%": 346}, "percent_of_heat_by_the_lowest_three_branches_in_100_nm_grains": 50, "lattice_thermal_diffusivity_mm2_per_s": 3.5, "isochoric_heat_capacity_MJ_per_m3_K": 1.86, "heat_carriers": {"median_free_path_nm": 29, "median_speed_km_per_s": 2.6, "median_lifetime_ps": 11, "percent_of_heat_capacity_that_carries_half_the_heat": 1.5}, "frequency_below_which_heat_is_carried_cm-1": {"50%": 57, "90%": 205}, "percent_of_heat_by_frequency_cm-1": {"0 to 50": 45, "50 to 100": 28, "100 to 150": 13, "150 to 200": 4, "200 to 250": 2, "250 to 300": 1, "300 to 350": 1, "350 to 400": 1, "400 to 450": 2, "over 450": 3}, "percent_of_heat_by_branch": {"1": 25, "2": 21, "3": 19, "4": 3, "5": 4, "6": 3, "7 to 30": 25}, "modes_that_carry_the_most_heat": [{"branch": 3, "at": "q = (1/9, 0, 0)", "equivalent_wavevectors": 2, "frequency_cm-1": 31, "speed_km_per_s": 5.2, "lifetime_ps": 70, "percent_of_heat": 2.5}, {"branch": 3, "at": "q = (0, 0, 1/7)", "equivalent_wavevectors": 2, "frequency_cm-1": 39, "speed_km_per_s": 5.5, "lifetime_ps": 49, "percent_of_heat": 2.3}, {"branch": 2, "at": "q = (0, 1/15, 0)", "equivalent_wavevectors": 2, "frequency_cm-1": 21, "speed_km_per_s": 3.6, "lifetime_ps": 120, "percent_of_heat": 1.9}, {"branch": 3, "at": "q = (0, 1/15, 0)", "equivalent_wavevectors": 2, "frequency_cm-1": 31, "speed_km_per_s": 5.2, "lifetime_ps": 54, "percent_of_heat": 1.9}, {"branch": 2, "at": "q = (0, 1/15, 1/7)", "equivalent_wavevectors": 4, "frequency_cm-1": 29, "speed_km_per_s": 3.2, "lifetime_ps": 62, "percent_of_heat": 1.6}, {"branch": 3, "at": "q = (1/9, 1/15, 0)", "equivalent_wavevectors": 4, "frequency_cm-1": 37, "speed_km_per_s": 4.5, "lifetime_ps": 29, "percent_of_heat": 1.4}, {"branch": 1, "at": "q = (1/9, 0, −1/7)", "equivalent_wavevectors": 2, "frequency_cm-1": 23, "speed_km_per_s": 3.4, "lifetime_ps": 80, "percent_of_heat": 1.4}, {"branch": 1, "at": "q = (1/9, 1/15, 0)", "equivalent_wavevectors": 4, "frequency_cm-1": 25, "speed_km_per_s": 3.3, "lifetime_ps": 48, "percent_of_heat": 1.2}], "heat_capacity_weighted_anharmonic_linewidth_percent_of_frequency": 1.6, "cubic_forces_at_classical_thermal_displacements_percent_of_harmonic": 14, "four_phonon_percent_of_heat_carrying_phonons_scattering": 5, "tunnelling_percent_of_conductivity": 3}, "structure": {"cell": {"a": 6.634, "b": 3.987, "c": 7.454, "beta": 108.28}, "sites": [["Y", "2e", 0.177, 0.25, 0.4276], ["Sc", "2e", 0.1423, 0.25, 0.9147], ["O", "2e", 0.982, 0.25, 0.6309], ["O", "2e", 0.9812, 0.25, 0.1092], ["Te", "2e", 0.5409, 0.25, 0.2455]], "relaxed_in": "r²SCAN", "starting_structure": "a calculated one from the Alexandria database"}, "ground_state": {"method": "r²SCAN", "program": "dft", "energy_above_hull_meV_per_atom": 4, "magnetic_order": "none"}, "notes_on_the_results": {"notes": ["The conductivity would be 6% higher without four-phonon scattering, and 4% lower in the relaxation-time approximation.", "Our own correction for the longest sound waves, which phono3py's mesh samples poorly, gives 11% of the conductivity.", "The grains' walls are taken to scatter every phonon. The conductivity in grains includes 0.18 W/(m K) of tunnelling, which was calculated again with the walls' scattering added to the modes' widths. The values by axis within one grain include tunnelling.", "By the fitted force constants, the lowest optical mode at Γ is 69 cm⁻¹, moving the atoms mostly along b, with 99% of its kinetic energy on Te; and the lowest mode of the waves that double the cell, at q = (1/2, 0, 0), is 31 cm⁻¹, moving the atoms mostly along b, with 40% of its kinetic energy on Y, 22% on Sc, 22% on Te and 16% on O. Under 40 cm⁻¹ the fit can be off by tens of cm⁻¹, and can hide a weak instability. A mode can be low because its atoms are heavy, so these shares needn't show which atom is held most loosely.", "A separate calculation of its harmonic spectrum, by frozen waves, found no imaginary mode at its own wavevectors."]}, "run_times": {"this_property": ["Drawing of randomly displaced supercells: 2 s on 4 vCPUs (AMD EPYC).", "r²SCAN single point, 96 runs: from 6 s (30 atoms, 18 k-points) to 28 s (50 atoms, 24 k-points) on 16 vCPUs, summing to 19 min.", "r²SCAN single point, 50 runs: from 12 s (30 atoms, 8 k-points) to 31 s (40 atoms, 2×2×2 k-mesh) on 4 vCPUs (AMD EPYC), summing to 19 min.", "r²SCAN DFPT permittivity and Born charges with their ground state (10 atoms, 80 k-points, further k-points of its own for the field's response): 35 s on 16 vCPUs (AMD EPYC).", "phono3py and FourPhonon, phonon Boltzmann transport with three-phonon scattering and randomly sampled four-phonon processes, after a fit of force constants to given forces (10 atoms, 945 three-phonon q-points): 4.8 min on 16 vCPUs (Intel Xeon).", "Together these used 7.8 vCPU-hours."]}}